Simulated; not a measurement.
{"formula": "TiS2", "space_group": "P-3m1", "property": "phonon-limited carrier mobility", "of": {"carriers": "electrons"}, "method": {"name": "An attempt at the Boltzmann equation with all phonons and electron–phonon matrix elements in PBEsol at the structure given", "program": "ABINIT 10.8.3"}, "caution": "Some of these results are doubtful; see the notes after them.", "values": {"drift_mobility_300K_cm2_per_V_s": null}, "structure": {"cell": {"a": 3.411, "c": 5.74}, "sites": [["Ti", "1a", 0, 0, 0], ["S", "2d", "1/3", "2/3", 0.2448]], "relaxed_in": "r²SCAN+rVV10", "starting_structure": "a measured one from the Crystallography Open Database"}, "measured": ["The measured electron mobility is 15 cm²/(V s), in the basal plane, with 2.8 × 10²⁰ electrons per cm³, at 300 K, by the Hall effect, on a single crystal (Imai et al., arXiv:cond-mat/0111063, 2001).", "Defects scatter too, so a real sample's value tends to lie below a perfect crystal's."], "ground_state": {"method": "r²SCAN+rVV10", "program": "our DFT code", "energy_above_hull_meV_per_atom": 0, "magnetic_order": "none"}, "notes_on_the_results": {"notes": ["No value is given, since we calculate the scattering in PBEsol, in which this crystal's valence and conduction bands overlap or lie under 0.1 eV apart, or else meet once spin–orbit coupling is added.", "The remaining notes are on the crystal's structure and ground state.", "In r²SCAN+rVV10, a gap as narrow as this crystal's is often half the real one, or less."], "on_the_method": {"known_error": "It leaves out defects, dopants, polarons and two-phonon scattering, and our tests, in which ten mobilities came out 0.7 to 3.2 times those measured, had no run that failed a check, as this one did."}}, "run_times": {"this_property": ["ABINIT, PBEsol search for band valleys with its ground state (3 atoms): 42 s on 32 vCPUs (AMD EPYC)."]}}